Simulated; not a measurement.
{"formula": "Ta4SiC2", "space_group": "Cmcm", "property": "relaxed structure and formation energy", "method": {"name": "r²SCAN", "program": "dft", "known_error": "On alloys and other crystals with few anions or none in our tests, it missed measured formation enthalpies by 0.05 eV per atom and volumes by 1.5% on average. Its competing phases and elements may have used any of our builds. Put on one zero, their energies agreed within 0.13 meV per atom in nine of ten, but about one magnetic run in fifty ended in another state."}, "notes": ["A learned potential took the relaxation's first steps, and DFT finished it. No distortion of lower symmetry was looked for, except any that an order of spins or orbitals brings, so the crystal may be unstable against one.", "The values with spin–orbit coupling rest on a further run, with no atom moved. All the others leave it out.", "The hull is built from a list of measured and predicted phases of these elements, in the same method. Most of those were relaxed by a learned potential and then loosely by DFT, which in a few left the potential's cell as it was.", "In our tests the cohesive energies of 22 transition metals missed by 0.4 eV per atom on average, and a compound carries its elements' errors in proportion.", "The states at the Fermi level are averaged over about 0.1 eV.", "A label such as Ta1 counts that element's sites, in the structure's order.", "The formation energy is relative to bcc Ta, diamond Si and graphite.", "Our list of phases has no other structure of this formula, so none was compared."], "structure": {"cell": {"a": 3.283, "b": 10.399, "c": 11.01}, "sites": [["Ta", "4a", 0, 0, 0], ["Ta", "4c", 0, 0.4236, 0.25], ["Ta", "8f", 0, 0.2681, 0.6107], ["Si", "4c", 0, 0.1063, 0.25], ["C", "8f", 0, 0.363, 0.0622]], "relaxed_in": "r²SCAN", "before_relaxation": {"source": "a calculated one from the Alexandria database", "space_group": "Cmcm", "cell": {"a": 3.301, "b": 10.439, "c": 11.077}, "sites": [["Ta", "4a", 0, 0, 0], ["Ta", "4c", 0, 0.4244, 0.25], ["Ta", "8f", 0, 0.2672, 0.6104], ["Si", "4c", 0, 0.1073, 0.25], ["C", "8f", 0, 0.3634, 0.0622]]}}, "values": {"formation_energy_eV_per_atom": -0.632, "energy_above_hull_meV_per_atom": 65, "cohesive_energy_eV_per_atom": 8.02, "band_gap_eV": 0.0, "states_at_fermi_level_per_eV_per_atom": 0.3, "unenhanced_sommerfeld_coefficient_mJ_per_K2_per_mol_of_atoms": 0.71, "density_g_per_cm3": 13.71, "volume_Å3_per_atom": 13.42, "magnetic_order": "none", "formation_energy_with_spin_orbit_eV_per_atom": -0.635, "band_gap_with_spin_orbit_eV": 0.0, "states_at_fermi_level_with_spin_orbit_per_eV_per_atom": 0.3, "dimensions_of_bonding": 3, "is_polar": false, "nearest_neighbours_Å": {"Ta–C": 2.14, "Ta–Si": 2.51}, "neighbours": {"Ta1": "4 C at 2.28 Å, 2 Si at 2.97 Å and 12 Ta at 3.04 to 3.30 Å", "Ta2": "2 C at 2.16 Å (146° apart), 2 Si at 2.51 Å and 10 Ta (4 at 3.00, 2 at 3.28 and 4 at 3.30 Å) [1 more Si at 3.30 Å]", "Ta3": "3 C (1 at 2.14 and 2 at 2.20 Å), 2 Si at 2.60 Å and 10 Ta at 2.96 to 3.28 Å", "Si": "8 Ta (2 at 2.51, 4 at 2.60 and 2 at 2.97 Å)", "C": "6 Ta at 2.14 to 2.28 Å [CTa₆ octahedron, angles 86 to 97°]"}, "shortest_distances_of_other_pairs_Å": {"Si–Si": 3.28}, "lowest_mixture_of_other_formulas": [{"formula": "Ta6C5", "space_group": "P3_112", "share_of_atoms": 0.629, "formation_energy_eV_per_atom": -0.718, "structure_is_by_analogy": true}, {"formula": "Ta5Si3", "space_group": "I4/mcm", "share_of_atoms": 0.359, "formation_energy_eV_per_atom": -0.669, "structure_is_from": "the Materials Project"}, {"formula": "TaSi2", "space_group": "P6_422", "share_of_atoms": 0.012, "formation_energy_eV_per_atom": -0.46, "structure_is_from": "the Materials Project"}], "energy_above_that_mixture_meV_per_atom": 65}, "notes_on_the_results": {"notes": ["Through its 4 C, Ta1 shares edges with 4 Ta, and corners with 12 Ta (Ta–C–Ta 91 to 176°). Through its 2 C, Ta2 shares corners with 10 Ta (Ta–C–Ta 87 to 170°). Through its 3 C, Ta3 shares edges with 3 Ta, and corners with 9 Ta (Ta–C–Ta 87 to 176°). That count leaves out Si.", "No lower state came from starting with parallel spins."]}, "run_times": {"relaxation_and_ground_state": ["The learned potential PET-MAD, first guess at the structure, which DFT may not use (14 atoms): 12 s on 4 vCPUs (Intel Xeon).", "r²SCAN single point, 5 runs (14 atoms): from 8 s (192 k-points, light settings) to 20 s (192 k-points, spin-polarised, light settings) on 4 vCPUs, summing to 76 s.", "r²SCAN relaxation (14 atoms, 192 k-points, 6 steps): 15 s on 4 vCPUs (AMD EPYC 9R05).", "r²SCAN single point with band energies (14 atoms, 240 k-points, bands at 223 k-points): 30 s on 4 vCPUs (AMD EPYC 9R45).", "r²SCAN single point with density of states (14 atoms, 96 k-points, 768-point k-mesh for the density of states): 12 s on 4 vCPUs (AMD EPYC 9R05).", "r²SCAN+SOC single point with density of states (14 atoms, 96 k-points, 768-point k-mesh for the density of states): 98 s on 4 vCPUs (Intel Xeon Platinum 8488C).", "Together these used 16 vCPU-minutes."]}}